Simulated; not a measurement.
{"formula": "La2Zr2O7", "space_group": "C2/m", "property": "Seebeck coefficient against doping and temperature", "of": {"carriers": "electrons"}, "method": {"name": "Boltzmann equation at a constant relaxation time, on r²SCAN's bands with spin–orbit coupling", "program": "The DFT code and BoltzTraP2 26.3.1", "known_error": "In our only tests with gaps over 1 eV in r²SCAN, on three oxides and TiCoSb, whose gaps reach 2.2 eV, it fell short of all 14 measured coefficients, typically by a third."}, "notes": ["BoltzTraP2 interpolated the bands from 272 k-points that symmetry leaves distinct, and misses further points near the edges by about 1 meV.", "Each mass is that of one parabolic band with as many electrons and the same conductivity or Seebeck coefficient.", "The values without an axis are for grains of all orientations side by side. In so low a symmetry the axes are the conductivity's principal ones, which are found anew at each doping and temperature.", "While one sign of carrier conducts, the coefficient depends on how the relaxation time changes with energy, and not on its length. The second set of values has scattering in proportion to the density of states, which in doped crystals missed measurements by more, nearly always falling short, and sometimes had the wrong sign.", "The highest power factor is sought among the dopings of 10¹⁷ to 10²¹ per cm³ that give the coefficient the carriers' own sign, and leave the Fermi level within 0.5 eV of the gap.", "Doping only moves the Fermi level in the static crystal's bands, which is crude at 10²¹ per cm³. Phonon drag and polarons are left out, and whether the crystal can be so doped or so heated isn't calculated.", "The remaining notes are on the crystal's structure and ground state.", "The gap in r²SCAN is typically 20 to 30% too narrow, by our tests."], "caution": "Some of these results are doubtful; see the notes after them.", "values": {"net_doping_per_cm3": [1e+18, 1e+19, 1e+20, 1e+21], "seebeck_coefficient_microvolt_per_K": {"300 K": [-416, -224, -74, null], "600 K": [-506, -310, -133, null], "900 K": [-560, -363, -177, -47]}, "seebeck_coefficient_with_scattering_by_density_of_states_microvolt_per_K": {"300 K": [-366, -180, -46, null], "600 K": [-456, -261, -92, null], "900 K": [-506, -310, -127, 23]}, "seebeck_coefficient_by_axis_microvolt_per_K": {"best conducting": {"300 K": [-416, -225, -74, null], "600 K": [-507, -311, -135, null], "900 K": [-562, -366, -180, -50]}, "second": {"300 K": [-416, -224, -74, null], "600 K": [-506, -310, -133, null], "900 K": [-559, -362, -176, -56]}, "third": {"300 K": [-415, -224, -74, null], "600 K": [-505, -309, -131, null], "900 K": [-557, -360, -173, -32]}}, "conductivity_over_relaxation_time_1e18_per_ohm_m_s": {"300 K": [0.05, 0.5, 4.8, null], "600 K": [0.048, 0.48, 4.6, null], "900 K": [0.046, 0.46, 4.4, 26]}, "conductivity_over_relaxation_time_by_axis_1e18_per_ohm_m_s": {"best conducting": {"300 K": [0.052, 0.52, 5.0, null], "600 K": [0.05, 0.5, 4.8, null], "900 K": [0.048, 0.48, 4.6, 30]}, "second": {"300 K": [0.052, 0.51, 4.9, null], "600 K": [0.05, 0.49, 4.7, null], "900 K": [0.047, 0.47, 4.5, 28]}, "third": {"300 K": [0.047, 0.47, 4.5, null], "600 K": [0.045, 0.45, 4.3, null], "900 K": [0.042, 0.42, 4.0, 20]}}, "fermi_level_above_the_conduction_band_bottom_eV": {"300 K": [-0.06, 0.01, 0.13, null], "600 K": [-0.17, -0.05, 0.12, null], "900 K": [-0.31, -0.13, 0.09, 0.47]}, "conductivity_mass_in_electron_masses": {"300 K": [0.56, 0.56, 0.59, null], "600 K": [0.58, 0.58, 0.61, null], "900 K": [0.62, 0.62, 0.65, 1.1]}, "seebeck_mass_in_electron_masses": {"300 K": [0.55, 0.55, 0.55, null], "600 K": [0.55, 0.55, 0.56, null], "900 K": [0.56, 0.56, 0.56, 0.53]}, "highest_power_factor_over_relaxation_time_1e10_W_per_m_K2_s": {"300 K": 3.0, "600 K": 8.2, "900 K": 14}, "doping_at_that_power_factor_per_cm3": {"300 K": 3e+19, "600 K": 1e+20, "900 K": 2e+20}, "seebeck_coefficient_at_that_power_factor_microvolt_per_K": {"300 K": -137, "600 K": -136, "900 K": -147}, "gap_of_these_bands_eV": 4.59}, "structure": {"cell": {"a": 7.189, "b": 10.04, "c": 5.651, "beta": 100.51}, "sites": [["La", "4g", 0, 0.3072, 0], ["Zr", "4i", 0.2531, 0, 0.4023], ["O", "2c", 0, 0, 0.5], ["O", "4i", 0.4412, 0, 0.7195], ["O", "8j", 0.2327, 0.1642, 0.2057]], "relaxed_in": "r²SCAN", "starting_structure": "a calculated one from the Alexandria database"}, "ground_state": {"method": "r²SCAN", "program": "dft", "energy_above_hull_meV_per_atom": 156, "magnetic_order": "none"}, "notes_on_the_results": {"notes": ["The bands have a gap of 4.59 eV, against a gap of 4.60 eV without spin–orbit coupling. r²SCAN puts empty f bands too low and filled ones too high, so these results would be unreliable if the narrow f bands of La lay near a band edge, which this calculation doesn't tell.", "Within 0.3 eV of their bottom, the conduction bands have minima at Γ (one valley).", "A null Seebeck coefficient at one doping is where the Fermi level would lie over 0.5 eV beyond the gap, which wasn't calculated.", "The remaining notes are on the crystal's structure and ground state.", "The crystal lies 156 meV per atom above another structure of this formula, a measured one (COD 2002248) in space group Fd-3m."]}, "run_times": {"this_property": ["r²SCAN+SOC single point with band energies, 3 runs (11 atoms, 48 k-points): from 8 s (bands at 26 k-points) to 48 s (bands at 219 k-points) on 16 vCPUs (AMD EPYC), summing to 71 s.", "BoltzTraP2, band interpolation and Boltzmann transport (11 atoms, 14 bands, 272 irreducible k-points): 7 s on 4 vCPUs (AMD EPYC).", "BoltzTraP2, band interpolation and search for valleys (11 atoms, 14 bands, 272 irreducible k-points): 3 s on 4 vCPUs (AMD EPYC).", "Together these used 20 vCPU-minutes."]}}